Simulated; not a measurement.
{"formula": "TeSe", "space_group": "P1", "property": "surface energy and band edges", "of": {"face": "(0 1 1)", "terminations": ["half a plane of Te, with Se at 0.37 Å beneath it as cut", "half a plane of Te, with Se at 0.43 Å beneath it as cut"]}, "method": {"name": "r²SCAN+rVV10 on a slab, with HSE06 for the band edges that are marked so", "program": "dft", "known_error": "We haven't tested such a face's values against measurement."}, "notes": ["Layers, chains or molecules can stay where the learned potential left them, with forces under the limit, so the outer atoms' moves are unsure.", "The cut leaves half of one plane on each side, and a face that ends in a whole plane can have very different values.", "The cut breaks 1.0 Te–Se (2.63 Å) and 1.0 Te–Te (2.83 Å) bonds per nm², for the two new faces together.", "The slab's two sides differ, so its energy and stress are their means, and any pair of numbers is in the order of the terminations.", "The slab is bare and stoichiometric. A learned potential (PET-OMat) chose its cut and starting positions, from which r²SCAN+rVV10 relaxed it, with its middle held. A reconstruction may have been missed.", "The remaining notes are on the crystal's structure and ground state.", "Without spin–orbit coupling, a narrow gap in r²SCAN+rVV10 of a compound of Sb, Te, Hg or Tl can be too wide as well as too narrow.", "With spin–orbit coupling a gap in r²SCAN+rVV10 is usually too narrow, so it needn't be nearer the real one than the gap without."], "values": {"mean_surface_energy_J_per_m2": 0.27, "ionisation_energy_eV": null, "electron_affinity_eV": null, "mean_tensile_surface_stress_averaged_over_directions_N_per_m": 0.4, "outer_atoms_move_out_from_slab_middle_A": [{"Te": -0.08}, {"Te": -0.17}]}, "structure": {"cell": {"a": 4.314, "b": 4.361, "c": 10.986, "alpha": 89.07, "beta": 89.46, "gamma": 61.12}, "sites": [["Te", "1a", 0, 0, 0], ["Te", "1a", 0.0043, 0.9924, 0.5149], ["Te", "1a", 0.7362, 0.7229, 0.336], ["Se", "1a", 0.5047, 0.2229, 0.1666], ["Se", "1a", 0.504, 0.23, 0.6816], ["Se", "1a", 0.7339, 0.7725, 0.8357]], "relaxed_in": "r²SCAN+rVV10", "starting_structure": "a calculated one from the Materials Project", "slab": {"atoms": 72, "thickness_A": 21.7, "surface_cell": {"a": 8.63, "b": 11.75, "gamma": 80.2}}}, "ground_state": {"method": "r²SCAN+rVV10", "program": "dft", "energy_above_hull_meV_per_atom": 2, "magnetic_order": "none"}, "notes_on_the_results": {"notes": ["Once relaxed, the slab seems to have an electric field inside, which tilts its levels from one face to the other. So its levels are unreliable, and aren't given as values.", "Relaxing forms new Te–Se bonds of 2.51 Å in place of severed ones.", "The values leave out spin–orbit coupling, which takes the crystal's gap from 0.65 to 0.51 eV, and can move both band edges.", "Another cut of this face gives 0.28 J/m², as the mean of its two sides.", "Another cut of this face gives 0.36 J/m², as the mean of its two sides."]}, "run_times": {"this_property": ["The learned potential PET-OMat, first guess at the structure, which DFT may not use (6 atoms): 7 s on 4 vCPUs (Intel Xeon).", "The learned potential PET-OMat, screening and relaxations of candidate slabs, 6 runs (at most 128 atoms): from 46 s (1 face) to 2.6 min (14 faces) on 16 vCPUs (AMD EPYC), summing to 8.4 min.", "r²SCAN+rVV10 single point, 45 runs: from 6 s (6 atoms, 210 k-points) to 6.8 min (84 atoms, 35 k-points, cell with vacuum) on 16 vCPUs, summing to 81 min.", "r²SCAN+rVV10 single point, 3 runs (6 atoms, 189 k-points): 16 to 17 s each on 4 vCPUs (AMD EPYC), summing to 50 s.", "r²SCAN+rVV10 relaxation in a fixed cell, 12 runs (6 k-points, cell with vacuum): from 80 s (48 atoms, 7 steps) to 4.0 min (84 atoms, 7 steps) on 16 vCPUs, summing to 31 min.", "r²SCAN+rVV10 single point with band energies, 6 runs (12 k-points, bands at 17 k-points, cell with vacuum): from 4.0 min (72 atoms) to 6.4 min (84 atoms) on 16 vCPUs (AMD EPYC), summing to 32 min.", "r²SCAN+rVV10 single point with band energies, 2 runs (6 atoms, bands at 1 k-point): 10 s (96 k-points) and 11 s (112 k-points) on 4 vCPUs (AMD EPYC).", "HSE06 single point with band energies (6 atoms, 96 k-points, bands at 6 k-points): 44 s on 16 vCPUs (AMD EPYC).", "HSE06 single point, 6 runs (4 k-points, cell with vacuum): from 49 min (48 atoms) to 4.1 h (60 atoms) on 32 vCPUs, summing to 13 h.", "Together these used 450 vCPU-hours.", "These runs were for 10 cuts of its faces together."]}}